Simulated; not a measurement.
{"formula": "Ga3Al11", "space_group": "Immm", "property": "Bader charges", "method": {"name": "r²SCAN, with Bader's analysis of the density", "program": "our DFT code", "known_error": "In our tests on over 100 crystals, our DFT code's and VASP's mean charges of an element differed by 0.01 e in the median, and by about 0.3 e at most, in perchlorates, where our DFT code's match a calculation with all the electrons."}, "notes": ["Sites are numbered by element in the order of the structure's list, and are given only where an element's atoms differ by 0.05 e or more.", "A Bader charge is not an oxidation state: in a salt it's usually smaller, and in an alloy it also counts how the atoms share the space.", "Our own script averages the atoms' charges, and gives any maximum of the density on a bond between two like atoms of a non-metal or metalloid to those atoms.", "Electrons between the atoms, as in an electride, count as an atom's unless the density has a maximum there."], "structure": {"cell": {"a": 3.803, "b": 11.081, "c": 11.757}, "sites": [["Ga", "2a", 0, 0, 0], ["Ga", "4i", 0, 0, 0.3089], ["Al", "2d", 0.5, 0, 0.5], ["Al", "4h", 0, 0.1707, 0.5], ["Al", "8l", 0, 0.3035, 0.1665], ["Al", "8l", 0, 0.3776, 0.3792]], "relaxed_in": "r²SCAN", "starting_structure": "a calculated one from the Alexandria database"}, "values": {"mean_charges_e": {"Ga": -0.51, "Al": 0.14}, "charges_of_unlike_sites_e": {"Ga1": -0.94, "Ga2": -0.3, "Al1": 0.16, "Al2": -0.12, "Al3": 0.14, "Al4": 0.26}, "mean_basin_volumes_Å3": {"Ga": 21.2, "Al": 16.7}}, "ground_state": {"method": "r²SCAN", "program": "our DFT code", "energy_above_hull_meV_per_atom": 145, "magnetic_order": "none"}, "run_times": {"this_property": ["Our DFT code, r²SCAN single point with Bader charges (14 atoms, 375 k-points): 14 s on 16 vCPUs (AMD EPYC)."]}}